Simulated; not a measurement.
{"formula": "Li3Ni(PO4)2", "space_group": "C2/m", "property": "band gap", "method": {"name": "HSE06, without phonons or spin–orbit coupling", "program": "The DFT code, with its own PAW data", "known_error": "In our tests on 44 magnetic insulators of 3d metals, HSE06 missed the measured gap, mostly an edge of absorption, by 0.7 eV on average, and was usually too wide."}, "notes": ["HSE06 can hold up moments and open a false gap in a compound that is really a metal, as many with one d electron or a mixed valence are.", "The remaining notes are on the crystal's structure and ground state.", "r²SCAN+U can choose the wrong magnetic order, or give one to a crystal that really has none."], "caution": "Some of these results are doubtful; see the notes after them.", "structure": {"cell": {"a": 8.039, "b": 5.364, "c": 6.163, "beta": 90.02}, "sites": [["Li", "2a", 0, 0, 0], ["Li", "4i", 0.3236, 0, 0.765], ["Ni", "2c", 0, 0, 0.5], ["P", "4i", 0.3531, 0, 0.2623], ["O", "4i", 0.2425, 0, 0.4658], ["O", "4i", 0.2489, 0, 0.0578], ["O", "8j", 0.0305, 0.2683, 0.7348]], "relaxed_in": "r²SCAN+U (U = 2.4 eV on Ni)", "starting_structure": "a calculated one from the Alexandria database"}, "values": {"band_gap_eV": 0.87, "gap_type": null, "least_direct_gap_eV": null, "sizes_of_the_largest_moments_within_atomic_spheres_μB": {"Ni": 2.21, "O": 0.14}}, "ground_state": {"method": "r²SCAN+U", "program": "dft", "energy_above_hull_meV_per_atom": 75, "band_gap_eV": 0.0, "magnetic_order": "ferromagnetic"}, "notes_on_the_results": {"notes": ["By itself the majority spin has a gap of 7.33 eV, and the minority spin one of 0.87.", "The band edges were sought over the whole zone, but the least direct gap wasn't.", "HSE06's state is the lowest that the DFT code found in a search among other orbitals, spin states and valences, in the ground state's cell and magnetic order.", "It lies 5.5 meV per atom below the state that HSE06 reaches without a search, which has no gap.", "That search began from the moments of a lower state that a first one had met.", "The search can miss a lower state, and doesn't try orders of the charges or orbitals that need a larger cell.", "The gap is from a k-mesh of 147 points, and changes by under 1% on one of 400.", "HSE06's run for the gap ends with other moments than the ground state's: the net moment per formula unit goes from 1.00 to 3.00 μB.", "The structure was relaxed as a metal's, since r²SCAN+U leaves it no gap.", "The remaining notes are on the crystal's structure and ground state.", "The ground state's Fermi level lies about 0.5 eV below a gap of about 3.1 eV, with 1 hole between them for every 14 atoms.", "The crystal comes out as a metal with its U, which suits insulators: a U favours moments, and an order of charges or orbitals that would open a gap can be missed."]}, "run_times": {"this_property": ["HSE06 single point (14 atoms, 147 k-points, spin-polarised): 5.0 min on 16 vCPUs (Intel Xeon).", "HSE06 first search for a lower state of the electrons (14 atoms, 147 k-points, spin-polarised): 16 min on 16 vCPUs (Intel Xeon).", "HSE06 single point from a lower state's moments (14 atoms, 147 k-points, spin-polarised): 56 s on 16 vCPUs (Intel Xeon).", "HSE06 search for a lower state of the electrons (14 atoms, 147 k-points, spin-polarised): 15 min on 16 vCPUs (Intel Xeon).", "HSE06 single point with a search for the band edges (14 atoms, 147 k-points, spin-polarised): 57 s on 16 vCPUs (Intel Xeon).", "HSE06 single point with a search for the band edges, on a denser k-mesh (14 atoms, 400 k-points, spin-polarised): 6.4 min on 16 vCPUs (Intel Xeon).", "Together these used 12 vCPU-hours."]}}